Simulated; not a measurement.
{"step": "CH3C(CH)CH* → CH3CCH* + CH*", "face": "W(110)", "about": "Part of a network of reactions for the thermal atomic layer deposition of W on itself. The slab was cut from the crystal at rev-vdW-DF2's lattice (a = 3.172 Å), and is 6.7 Å thick, with its lowest 50% of atoms held. In rev-vdW-DF2's tests of this slab with Cl, CO and an adatom, a finer k-mesh than the energies' moved an energy of adsorption by up to 0.04 eV (2.1%), a wider cell (where the site was the same) by 0.010 eV (0.5%), and more held layers by 0.02 eV (0.8%), where the percentages are of those energies' mean size.", "method": "Plane-wave PAW DFT in our DFT code. rev-vdW-DF2 made the structures and vibrations, from starts that learned potentials proposed, and r²SCAN+rVV10, optB88-vdW and RPBE are single points on those structures. optB88-vdW is close kin to rev-vdW-DF2, so their agreement shows little, and RPBE has no dispersion, so it binds large fragments too weakly. A star marks what is adsorbed. Each fragment is alone in its cell on a clean face, where a film that grows is crowded and rough. Energies are electronic, with no zero-point energy unless they say so. The slab is W64, with its lowest 32 atoms held, in a cell of 1.14 nm² by 25 Å, with a dipole correction. Its k-mesh is 3×3 for structures and 3×3 for energies, which are extrapolated from a Gaussian smearing of 0.2 eV. Each energy had a search for lower electronic states. rev-vdW-DF2's also tested for a magnet, and the other methods have spin only where it found one. Wavenumbers are with the slab held still, so by the reduced mass the stretch of a bond to one of its atoms is too low, by up to about half where that atom is much the lighter. Reactants and products are each at their lowest found, and apart, from runs that aren't among those timed here. Atoms count as bonded within 1.22 times the sum of their covalent radii plus 0.1 Å, and hollows of different stacking aren't told apart.", "search": "The learned potential PET-MAD began 18 scans and 40 guesses with the bonds half made, and refined the lowest, which it also tried at 24 other places. Another learned potential climbed from 32 copies of the lowest tops. DFT tried 1 of the lowest paths, and a lower one may exist. Moves between sites and conformers are taken to be faster than the step. One calculator jumped between all these structures, which is the likely cause of any warning on its trajectory's energy.", "known_errors": ["Against 15 barriers of small molecules on Ru, Rh, Ir and NiAl, derived from measurements (three are those of functionals that match molecular beams, one of them RPBE), the mean absolute error was 0.41 eV (46% of the mean size) in rev-vdW-DF2, 0.50 (55%) in r²SCAN+rVV10, 0.35 (39%) in optB88-vdW and 0.16 (18%) in RPBE. On average rev-vdW-DF2 put the 7 from the gas 0.56 eV (77%) too low, the 5 splittings on the surface 0.29 eV (31%) too low and the 3 recombinations 0.28 eV (22%) too high. In rev-vdW-DF2, 29 differences between them of over 0.2 eV (0.87 on average) were 58% off, and 86% had the right sign. So rev-vdW-DF2 missed our pass mark (0.2 eV and 25%, with differences under 50% off and 85% right in sign). RPBE met it. Trends between faces are barely tested. No measured case had a halogen, a precursor or a large ligand, or was on Mo or a silicide.", "A random 162 steps were searched again on PET-MAD alone, about three times as hard and from another seed. In rev-vdW-DF2 its top was over 0.1 eV lower (about 14% of a typical barrier) in 24, and that much higher in 11. Only 10 of the lower ones were converged saddles that lead to the products, and those were at most 0.5 eV lower.", "As a test of the program alone, VASP made r²SCAN+rVV10 single points on the same structures for 1099 steps of smaller fragments without spin. Its barriers differed from our DFT code's by a mean 0.004 eV (0.6% of their mean size), and by at most 0.03."], "outcome": "The top is a saddle that was converged on DFT's forces, with a negative curvature along its mode. DFT relaxations from its two sides gave the structures before and after it. Those could stop at 0.05 eV/Å, so either may be a shelf and no true minimum.", "top_above_the_reactants_eV": {"rev-vdW-DF2": 0.15, "r²SCAN+rVV10": 0.08, "optB88-vdW": 0.22, "RPBE": 0.21, "range": "0.14 eV, 85% of their mean size (0.14 eV without RPBE)"}, "reaction_energy_eV": {"rev-vdW-DF2": -1.55, "r²SCAN+rVV10": -1.85, "optB88-vdW": -1.49, "RPBE": -1.59, "range": "0.36 eV, 22% of their mean size (0.36 eV without RPBE)", "signs": "agree"}, "rates": {"about": "By transition-state theory, at kT/h over the highest in free energy of the top and the two sides, with no tunnelling, diffusion or count of equivalent paths. Where two fragments meet, a constant is per site, and is to be multiplied by both coverages. The adsorbate's atoms vibrate harmonically on a rigid slab, with imaginary modes and those under 50 cm⁻¹ raised to that, which understates the entropy of what is loosely bound.", "°C": [200, 300, 400], "forward": {"rev-vdW-DF2_zero_point_change_to_the_top_eV": -0.06, "rev-vdW-DF2_prefactor_over_the_top_at_300_°C_per_s": "4.7e+12", "log10_rate_constant_per_s": {"rev-vdW-DF2": [11.6, 11.8, 12.0], "r²SCAN+rVV10": [12.4, 12.5, 12.6], "optB88-vdW": [10.8, 11.2, 11.5], "RPBE": [10.9, 11.3, 11.5], "range": [1.6, 1.3, 1.1], "range_without_RPBE": [1.6, 1.3, 1.1]}}, "backward": {"rev-vdW-DF2_zero_point_change_to_the_top_eV": 0.0, "rev-vdW-DF2_prefactor_over_the_top_at_300_°C_per_s": "3.7e+12", "log10_rate_constant_per_s": {"rev-vdW-DF2": [-5.6, -2.4, -0.1], "r²SCAN+rVV10": [-8.0, -4.4, -1.8], "optB88-vdW": [-5.6, -2.5, -0.2], "RPBE": [-6.6, -3.2, -0.9], "range": [2.4, 2.0, 1.7], "range_without_RPBE": [2.4, 2.0, 1.7]}}}, "in_rev-vdW-DF2": {"apart": {"CH3C(CH)CH*": "C to 3 W (×2); C to 1 W", "CH*": "C to 4 W", "CH3CCH*": "C to 3 W (×2)"}, "along_the_path": {"before": {"eV_against_the_top_on_the_structures_mesh": -0.09, "parting_C3–C4_Å": 1.56, "bonded": "C to 3 W (×3)"}, "top": {"eV_against_the_top_on_the_structures_mesh": 0.0, "parting_C3–C4_Å": 1.83, "bonded": "C to 3 W (×3)"}, "after": {"eV_against_the_top_on_the_structures_mesh": -1.07, "parting_C3–C4_Å": 2.95, "bonded": "C to 3 W (×3)"}}, "at_the_top": {"bonds_to_the_slab_Å": {"C1–W(s)": [2.18, 2.24, 2.27], "C3–W(s)": [2.25, 2.38, 2.51], "C4–W(s)": [2.16, 2.18, 2.27]}, "own_bonds_Å": {"C1–H2": 1.1, "C1–C3": 1.49, "C3–C4": 1.83, "C4–H5": 1.1, "C3–C6": 1.52, "C6–H7": 1.1, "C6–H8": 1.1, "C6–H9": 1.1}, "bader_charge_e": -1.79, "bader_charges_e": {"C1": -0.76, "H2": 0.06, "C3": -0.37, "C4": -0.87, "H5": 0.07, "C6": 0.04, "H7": 0.01, "H8": 0.02, "H9": 0.01}, "work_function_eV": {"clean": 5.02, "with_it": 4.47}, "d_band_centre_of_the_bonded_atoms_when_clean_eV": 0.0, "largest_move_of_a_slab_atom_Å": 0.13, "wavenumbers_cm-1": "353i 148 180 234 273 303 383 400 432 568 577 704 754 853 902 978 1003 1099 1120 1345 1422 1426 2917 2924 2987 3014 3017", "structure_Å": "C1 0.00 0.00 1.52; H2 -0.46 0.33 2.47; C3 1.22 -0.82 1.71; C4 1.12 -2.62 1.41; H5 1.18 -2.97 2.44; C6 1.84 -0.72 3.10; H7 2.77 -1.30 3.18; H8 2.08 0.34 3.31; H9 1.14 -1.06 3.88; W(s) 1.47 0.89 0.09; W(s) -0.46 -1.69 0.07; W(s) -1.30 0.93 0.04; W(s) 2.47 -1.64 0.03; W(s) 0.54 -4.22 0.05"}}, "run_times": ["a search for a fragment's poses with the learned potential PET-MAD (73 atoms): 321 s on 16 vCPUs (AMD EPYC).", "a search for a step's saddles with the learned potential PET-MAD (73 atoms): 771 s on 16 vCPUs (Intel Xeon).", "rev-vdW-DF2 search for a saddle and its ends in our DFT code, with the learned potential PET-MAD choosing the steps (73 atoms): 1,251 s on 16 vCPUs (Intel Xeon).", "rev-vdW-DF2 relaxation of a slab in our DFT code (64 atoms): 78 s on 16 vCPUs (Intel Xeon).", "rev-vdW-DF2 single point on a slab in our DFT code, with a search for lower electronic states, 3 runs (64 to 73 atoms): 122 to 1,147 s each on 16 vCPUs (AMD EPYC, Intel Xeon).", "r²SCAN+rVV10 single point on a slab in our DFT code, with a search for lower electronic states, 2 runs (64 to 73 atoms): 151 to 178 s each on 16 vCPUs (AMD EPYC).", "optB88-vdW single point on a slab in our DFT code, with a search for lower electronic states, 2 runs (64 to 73 atoms): 45 to 84 s each on 16 vCPUs (AMD EPYC).", "RPBE single point on a slab in our DFT code, with a search for lower electronic states, 2 runs (64 to 73 atoms): 29 to 51 s each on 16 vCPUs (AMD EPYC).", "searches for saddles and their ends with a learned potential, and not DFT (73 atoms): 13 s on one shared H100.", "rev-vdW-DF2 force constants of an adsorbate by finite differences in our DFT code, 2 runs (73 atoms): 823 to 936 s each on 16 vCPUs (AMD EPYC)."]}